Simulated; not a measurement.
{"formula": "Zr3ZnAl3", "space_group": "C2/m", "property": "electric field gradients and quadrupole couplings", "method": {"name": "r²SCAN", "program": "dft", "known_error": "In our tests on 74 crystals, 83 quadrupole couplings of various elements lay typically 10% from the measured ones, and within 25% four times in five, though small ones can be far off."}, "notes": ["The gradients are for atoms at rest. Vzz is the tensor's principal value of largest size. A coupling is the size of eQVzz/h, for the isotope's tabulated quadrupole moment Q (Stone, IAEA, INDC(NDS)-0833, 2021). A site's number counts its element's sites in the structure's order."], "caution": "Some of these results are doubtful; see the notes after them.", "values": {"sites": {"Zr1": {"Vzz_1e21_V_per_m2": -5.9, "asymmetry": 0.4, "isotope": "91Zr", "quadrupole_coupling_size_MHz": 25.1, "highest_NQR_line_MHz": 7.32}, "Zr2": {"Vzz_1e21_V_per_m2": -6.24, "asymmetry": 0.76, "isotope": "91Zr", "quadrupole_coupling_size_MHz": 26.5, "highest_NQR_line_MHz": 7.31}, "Zr3": {"Vzz_1e21_V_per_m2": 6.08, "asymmetry": 0.94, "isotope": "91Zr", "quadrupole_coupling_size_MHz": 25.9, "highest_NQR_line_MHz": 6.91}, "Zn": {"Vzz_1e21_V_per_m2": -4.66, "asymmetry": 0.2, "isotope": "67Zn", "quadrupole_coupling_size_MHz": 13.8, "highest_NQR_line_MHz": 4.09}, "Al1": {"Vzz_1e21_V_per_m2": -2.02, "asymmetry": 0.44, "Vzz_axis": "at 58° to its shortest bond (to Zn)", "isotope": "27Al", "quadrupole_coupling_size_MHz": 7.16, "highest_NQR_line_MHz": 2.07}, "Al2": {"Vzz_1e21_V_per_m2": 2.12, "asymmetry": 0.33, "Vzz_axis": "along b", "isotope": "27Al", "quadrupole_coupling_size_MHz": 7.53, "highest_NQR_line_MHz": 2.21}, "Al3": {"Vzz_1e21_V_per_m2": 2.01, "asymmetry": 0.09, "Vzz_axis": "along b", "isotope": "27Al", "quadrupole_coupling_size_MHz": 7.11, "highest_NQR_line_MHz": 2.13}}}, "structure": {"cell": {"a": 10.826, "b": 3.478, "c": 14.687, "beta": 107.74}, "sites": [["Zr", "4i", 0.0061, 0, 0.1295], ["Zr", "4i", 0.1286, 0, 0.4259], ["Zr", "4i", 0.2514, 0, 0.7308], ["Zn", "4i", 0.2897, 0, 0.1283], ["Al", "4i", 0.3606, 0, 0.9705], ["Al", "4i", 0.3965, 0, 0.4239], ["Al", "4i", 0.4819, 0, 0.2772]], "relaxed_in": "r²SCAN", "starting_structure": "a calculated one from the Alexandria database"}, "ground_state": {"method": "r²SCAN", "program": "dft", "energy_above_hull_meV_per_atom": 75, "magnetic_order": "none"}, "notes_on_the_results": {"notes": ["By Löwdin's projections, Al1's p orbital along the axis of Vzz holds 1.01 electrons, and the two across it 0.82 each on average; Al2's p orbital along the axis of Vzz holds 0.77 electrons, and the two across it 0.84 each on average; Al3's p orbital along the axis of Vzz holds 0.79 electrons, and the two across it 0.90 each on average. These counts move charge from anions to cations, so they compare only between sites with like neighbours, and to about 0.03 electron. In our tests an imbalance of under 0.2 electron followed the gradient poorly.", "At Zr1, Zr2, Zr3 and Zn, a coarser mesh of k-points may change the gradient by up to a quarter, or by 0.04 × 10²¹ V/m² where it is small.", "Where the asymmetry is near 1, Vzz's sign and axis say little.", "The remaining notes are on the crystal's structure and ground state.", "Started from a learned potential's guess instead, DFT relaxes the crystal into another form, with space group C2/m and 19.02 Å³ per atom, which is 13 meV per atom lower, and which the energy above the hull doesn't count."]}, "run_times": {"this_property": ["r²SCAN single point with electric field gradients, 2 runs (14 atoms): 11 s (405 k-points) and 21 s (756 k-points) on 16 vCPUs (AMD EPYC).", "r²SCAN single point (14 atoms, 405 k-points): 14 s on 16 vCPUs (AMD EPYC).", "Together these used 12 vCPU-minutes."]}}